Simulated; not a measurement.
{"formula": "RaPb5S6", "space_group": "C2/m", "property": "spin–orbit splittings at the band edges", "method": {"name": "r²SCAN with spin–orbit coupling", "program": "dft", "known_error": "In our tests on 11 semiconductors with no atom heavier than tellurium, r²SCAN's split-off energies were typically 5% under the measured ones (in Carrier and Wei, arXiv:cond-mat/0403409), while its gaps are usually too narrow, and its spin splittings have had only one test against measurement (Sakano et al., arXiv:1205.3005)."}, "notes": ["The bands, and so the gap, were made self-consistent with spin–orbit coupling, with no atom moved.", "The crystal has an inversion, which with time reversal keeps every level twofold, so no band's spins are split.", "Coordinates of k are in the reciprocal axes of the conventional cell.", "The remaining notes are on the crystal's structure and ground state.", "Nearly all the compounds of Ra from which the hull is built are copies of like elements' compounds, so a missing competing phase is likelier than usual.", "Without spin–orbit coupling, the gap in r²SCAN+rVV10 of a compound of Pb, Bi or Po can be far wider than the real one, as it is in PbTe and Bi₂Te₃.", "With spin–orbit coupling a gap in r²SCAN+rVV10 is usually too narrow, so it needn't be nearer the real one than the gap without."], "structure": {"cell": {"a": 7.478, "b": 12.787, "c": 7.388, "beta": 109.19}, "sites": [["Ra", "2a", 0, 0, 0], ["Pb", "2d", 0, 0.5, 0.5], ["Pb", "4g", 0, 0.3372, 0], ["Pb", "4h", 0, 0.1703, 0.5], ["S", "4i", 0.2711, 0, 0.7538], ["S", "8j", 0.2369, 0.3262, 0.7387]], "relaxed_in": "r²SCAN+rVV10", "starting_structure": "a guess, made by putting other elements into another crystal's structure, with its cell estimated from like compounds, by learned potentials and a fit to DFT's volumes"}, "values": {"r²SCAN_gap_without_the_coupling_eV": 1.38, "r²SCAN_gap_with_the_coupling_eV": 0.89, "valence_top_at": "zone-boundary point k = (0, 1, 0)", "conduction_bottom_at": "zone-boundary point k = (0, 1, 0)", "valence_spin_splitting_meV": 0, "valence_spin_splitting_coefficient_α_eV_Å": 0, "conduction_spin_splitting_meV": 0, "conduction_spin_splitting_coefficient_α_eV_Å": 0}, "ground_state": {"method": "r²SCAN+rVV10", "program": "dft", "energy_above_hull_meV_per_atom": 13, "magnetic_order": "none"}, "notes_on_the_results": {"notes": ["Without the coupling, neither edge is a threefold level that lies clear of the other bands, so no split-off energy is given."]}, "run_times": {"this_property": ["r²SCAN single point, 2 runs (12 atoms): 15 s (3×3×3 k-mesh) and 37 s (5×5×5 k-mesh) on 4 vCPUs (Intel Xeon).", "r²SCAN single point with band energies (12 atoms, 3×3×3 k-mesh, bands at 76 k-points): 8 s on 16 vCPUs (AMD EPYC).", "r²SCAN single point with band energies, 2 runs (12 atoms, 3×3×3 k-mesh): 23 s (bands at 32 k-points) and 23 s (bands at 17 k-points) on 4 vCPUs (Intel Xeon).", "r²SCAN+SOC single point with band energies (12 atoms, 3×3×3 k-mesh, with a search for the band edges over many further k-points): 7.5 min on 16 vCPUs (Intel Xeon).", "Together these used 2.1 vCPU-hours."]}}